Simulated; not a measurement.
{"formula": "Nb2W3Mo2", "space_group": "R-3m", "property": "Bader charges", "method": {"name": "r²SCAN, with Bader's analysis of the density", "program": "our DFT code", "known_error": "In our tests on over 100 crystals, our DFT code's and VASP's mean charges of an element differed by 0.01 e in the median, and by about 0.3 e at most, in perchlorates, where our DFT code's match a calculation with all the electrons."}, "notes": ["Sites are numbered by element in the order of the structure's list, and are given only where an element's atoms differ by 0.05 e or more.", "A Bader charge is not an oxidation state: in a salt it's usually smaller, and in an alloy it also counts how the atoms share the space.", "Our own script averages the atoms' charges, and gives any maximum of the density on a bond between two like atoms of a non-metal or metalloid to those atoms.", "Electrons between the atoms, as in an electride, count as an atom's unless the density has a maximum there.", "The values leave out spin–orbit coupling."], "values": {"mean_charges_e": {"Nb": 0.74, "W": -0.38, "Mo": -0.17}, "charges_of_unlike_sites_e": {"W1": -0.29, "W2": -0.42}, "mean_basin_volumes_Å3": {"Nb": 14.0, "W": 17.9, "Mo": 16.2}}, "structure": {"cell": {"a": 4.517, "c": 19.381}, "sites": [["Nb", "6c", 0, 0, 0.4268], ["W", "3a", 0, 0, 0], ["W", "6c", 0, 0, 0.1441], ["Mo", "6c", 0, 0, 0.2853]], "relaxed_in": "r²SCAN", "starting_structure": "a calculated one from the Alexandria database"}, "ground_state": {"method": "r²SCAN", "program": "our DFT code", "energy_above_hull_meV_per_atom": 1, "magnetic_order": "none"}, "run_times": {"this_property": ["Our DFT code, r²SCAN single point with Bader charges (7 atoms, 864 k-points): 28 s on 4 vCPUs (AMD EPYC)."]}}